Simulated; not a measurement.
{"formula": "CoRh", "space_group": "P-6m2", "property": "magnetic moments under pressure", "method": {"name": "r²SCAN, from cells of slightly less and more volume with the shape and atoms relaxed, at 0 K", "program": "dft", "known_error": "In our tests of r²SCAN on three strongly magnetic metals, the net moment's fall with pressure was within 12% of the measured one in two of them, but three times too small in YFe₂, and in 29 crystals whose d ln m/d ln V was 1 or more, another meta-GGA found no magnetic order in half, and typically differed by a factor of two in the rest."}, "notes": ["The remaining notes are on the crystal's structure and ground state.", "r²SCAN puts the magnetic metals Cr, Fe and Co too low in energy beside many of their compounds, so one that has been made can seem unstable, most of all where that element is among its competing phases.", "r²SCAN can give a metal moments that are too large, or that the real one lacks, and can choose the wrong order."], "caution": "The crystal's structure or ground state is in some doubt; see the notes after the results.", "structure": {"cell": {"a": 2.643, "c": 4.162}, "sites": [["Co", "1a", 0, 0, 0], ["Rh", "1d", "1/3", "2/3", 0.5]], "relaxed_in": "r²SCAN", "starting_structure": "a calculated one from the Open Quantum Materials Database"}, "values": {"log_moment_slope_with_log_volume": 0.69, "hydrostatic_bulk_modulus_GPa": 240}, "ground_state": {"method": "r²SCAN", "program": "dft", "energy_above_hull_meV_per_atom": 45, "magnetic_order": "ferromagnetic"}, "notes_on_the_results": {"notes": ["With 2% less and more volume (steps of 0.02 in ln V), and the shape and atoms relaxed, in the same magnetic order, the pressure changes by +5.02 and −4.56 GPa, which is a bulk modulus of 240 GPa. Each 1% of volume changes a by 0.35% and c by 0.30%.", "The integral of the spin density's size, which is 1.56 μB per atom, changes by −1.39% when squeezed and by +1.35% when stretched, so d ln m/d ln V is 0.69. The net moment changes by −0.035 and +0.034 μB per formula unit.", "The remaining notes are on the crystal's structure and ground state.", "Another structure of this formula, one built by analogy with a form of FeRh, in space group Pm-3m, lies 24 meV per atom below the crystal.", "The ground state leaves out spin–orbit coupling, which is strong on Rh, and can change or remove the moments, and with them the order and any gap."]}, "run_times": {"this_property": ["r²SCAN relaxation in a fixed cell, 5 runs (2 atoms, 10,000 k-points, spin-polarised, 1 step): 11 to 14 s each on 16 vCPUs (AMD EPYC), summing to 60 s."]}}